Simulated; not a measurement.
{"formula": "CeYN2", "space_group": "R-3m", "property": "relaxed structure and formation energy", "method": {"name": "r²SCAN", "program": "dft", "known_error": "On compounds other than oxides and halides in our tests, it missed measured formation enthalpies by 0.06 eV per atom and volumes by 1.6% on average. Its competing phases and elements may have used any of our builds. Put on one zero, their energies agreed within 0.13 meV per atom in nine of ten, but about one magnetic run in fifty ended in another state."}, "notes": ["A learned potential took the relaxation's first steps, and DFT finished it. No distortion of lower symmetry was looked for, except any that an order of spins or orbitals brings, so the crystal may be unstable against one.", "The hull is built from a list of measured and predicted phases of these elements, in the same method. Most of those were relaxed by a learned potential and then loosely by DFT, which in a few left the potential's cell as it was.", "In our tests the cohesive energies of 22 transition metals missed by 0.4 eV per atom on average, and a compound carries its elements' errors in proportion.", "The states at the Fermi level are averaged over about 0.1 eV.", "The formation energy is relative to fcc Ce, hcp Y (ferromagnetic in r²SCAN, unlike the real metal; the moments lower that metal by about 40 meV per Y atom) and N₂ molecules.", "Our list of phases has no other structure of this formula, so none was compared.", "r²SCAN leaves the 4f electron of trivalent Ce at the Fermi level, which can make an insulator a metal. A partly filled 4f shell has several states in r²SCAN, and a calculation can end in one that is up to 0.1 eV per atom above the lowest.", "r²SCAN can give a metal moments that are too large, or that the real one lacks, and can choose the wrong order.", "The moment on Ce is the spin alone, without the orbital moment, which opposes the spin and is usually larger."], "caution": "Some of these results are doubtful; see the notes after them.", "structure": {"cell": {"a": 3.523, "c": 17.331}, "sites": [["Ce", "3a", 0, 0, 0], ["Y", "3b", 0, 0, 0.5], ["N", "6c", 0, 0, 0.2483]], "relaxed_in": "r²SCAN", "before_relaxation": {"source": "a calculated one from the Alexandria database", "space_group": "R-3m", "cell": {"a": 3.523, "c": 17.269}, "sites": [["Ce", "3a", 0, 0, 0], ["Y", "3b", 0, 0, 0.5], ["N", "6c", 0, 0, 0.2498]]}}, "values": {"formation_energy_eV_per_atom": -1.815, "energy_above_hull_meV_per_atom": 14, "cohesive_energy_eV_per_atom": 6.23, "band_gap_eV": 0.0, "states_at_fermi_level_per_eV_per_atom": 0.52, "unenhanced_sommerfeld_coefficient_mJ_per_K2_per_mol_of_atoms": 1.22, "density_g_per_cm3": 6.87, "volume_Å3_per_atom": 15.52, "magnetic_order": "antiferromagnetic", "kind_of_order_is_decided_in_this_method": false, "net_moment_μB_per_formula_unit": 0.0, "dimensions_of_bonding": 3, "is_polar": false, "nearest_neighbours_Å": {"Y–N": 2.48, "Ce–N": 2.51}, "neighbours": {"Ce": "6 N at 2.51 Å, 6 Ce at 3.52 Å and 6 Y at 3.53 Å [CeN₆ octahedron]", "Y": "6 N at 2.48 Å, 6 Y at 3.52 Å and 6 Ce at 3.53 Å [YN₆ octahedron]", "N": "3 Y at 2.48 Å and 3 Ce at 2.51 Å"}, "lowest_mixture_of_other_formulas": [{"formula": "CeN", "space_group": "Fm-3m", "share_of_atoms": 0.5, "formation_energy_eV_per_atom": -1.7, "structure_is_from": "the Materials Project"}, {"formula": "YN", "space_group": "Fm-3m", "share_of_atoms": 0.5, "formation_energy_eV_per_atom": -1.959, "structure_is_from": "the Materials Project"}], "energy_above_that_mixture_meV_per_atom": 14}, "notes_on_the_results": {"notes": ["Through its 6 N, Ce shares edges with 6 Ce and 6 Y, and corners with 6 Y. Through its 6 N, Y shares edges with 6 Ce and 6 Y, and corners with 6 Ce.", "The relaxed crystal is itself among the listed phases, one built by analogy with a form of CeNdN₂.", "The magnetic order is undecided, since the lowest states are too close to rank with confidence."]}, "run_times": {"relaxation_and_ground_state": ["The learned potential PET-MAD, first guess at the structure, which DFT may not use (4 atoms): 11 s on 4 vCPUs (Intel Xeon).", "r²SCAN single point, 17 runs: from 4 s (4 atoms, 196 k-points, spin-polarised, light settings) to 14 s (4 atoms, 1,600 k-points, spin-polarised, light settings) on 4 vCPUs (Intel Xeon), summing to 2.6 min.", "r²SCAN single point, 4 runs (spin-polarised): from 15 s (16 atoms, 128 k-points, light settings) to 40 s (8 atoms, 2,000 k-points) on 16 vCPUs (Intel Xeon), summing to 1.9 min.", "r²SCAN relaxation, 2 runs (4 atoms, spin-polarised, 5 steps): 7 s (784 k-points) and 18 s (4,000 k-points) on 16 vCPUs (Intel Xeon).", "r²SCAN single point with band energies (8 atoms, 2,000 k-points, bands at 208 k-points, spin-polarised): 16 s on 16 vCPUs (Intel Xeon).", "Together these used 53 vCPU-minutes."]}}